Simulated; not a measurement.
{"formula": "Na2P2S6", "space_group": "P2_1/m", "property": "lattice thermal conductivity", "of": {"temperature_K": 600}, "method": {"name": "the phonons' Boltzmann equation with three-phonon, four-phonon and isotope scattering, and wave-like tunnelling between branches, on forces from r²SCAN", "program": "The DFT code, phono3py 4.13 and FourPhonon 1.3, with our own scripts for the force constants", "known_error": "In our tests near 300 K, some in PBEsol, crystals that were too anharmonic for this method or had imaginary modes came out at 0.3 to 4 times the measured value."}, "notes": ["The crystal is taken as perfectly ordered, and any mixing of its elements on one kind of site, as in a solid solution, would usually lower the conductivity, and greatly if their masses differ widely.", "An element's sites are numbered in the order in which the structure lists them.", "Wavevectors q are in the reciprocal axes of the conventional cell.", "The remaining notes are on the crystal's structure and ground state.", "The gap in r²SCAN is typically 20 to 30% too narrow, by our tests."], "caution": "Some of these results are doubtful; see the notes after them.", "structure": {"cell": {"a": 6.742, "b": 7.89, "c": 9.062, "beta": 91.44}, "sites": [["Na", "4f", 0.1949, 0.0155, 0.3011], ["P", "2e", 0.7155, 0.25, 0.3754], ["P", "2e", 0.8344, 0.25, 0.0688], ["S", "2e", 0.1277, 0.25, 0.0571], ["S", "2e", 0.4578, 0.25, 0.4754], ["S", "2e", 0.6695, 0.25, 0.8871], ["S", "2e", 0.9554, 0.25, 0.5095], ["S", "4f", 0.2639, 0.5529, 0.7836]], "relaxed_in": "r²SCAN", "starting_structure": "a calculated one from the Materials Project"}, "values": {"conductivity_W_per_m_K": null}, "ground_state": {"method": "r²SCAN", "program": "dft", "energy_above_hull_meV_per_atom": 0, "magnetic_order": "none"}, "notes_on_the_results": {"notes": ["The conductivity isn't settled, since at 600 K the calculated widths of its phonons are on average 21.7% of their frequencies, counting none as over 100%, and we trust this perturbation theory only up to 8%. Without four-phonon scattering, whose calculated rates are unsure once they are so high, the mean width would be 10.7%. The fitted force constants give no imaginary phonon.", "The solution itself came to 0.46 W/(m K), as a mean over directions. That and the figures below may be far off, and count as no values. In our tests, crystals that were too anharmonic mostly came out at 0.4 to 0.9 times their measured conductivities, but CuI at 4 times. The force constants were fitted to the forces in 70 randomly displaced supercells, with Born charges found by perturbation theory with r²SCAN.", "By direction, the solution came to 0.49 W/(m K) along a, 0.33 along b and 0.56 along c.", "The heat capacity is 1.65 MJ/(m³ K). In displacements as large as classical thermal motion's, the cubic forces are 25% of the harmonic ones. The strongest bonds set that figure, which says little of a loosely held atom. Over all the modes, most of which carry little heat, the phonons' widths are on average 21.7% of their frequencies, and would be 10.7% without four-phonon scattering. Four-phonon collisions make 34% of the scattering of those that carry the heat.", "Half of the heat is carried by phonons below 27 cm⁻¹, and nine tenths below 160, in a spectrum that reaches 689 and whose widest gap runs from 418 to 522. Half is carried by free paths of over 3.4 nm, in modes that hold 0.56% of the heat capacity. Half is carried by phonons that are faster than 1.8 km/s, and half by those that live longer than 1.9 ps. These medians follow whichever modes still carry the heat, so more scattering can raise them.", "By frequency, in steps of 100 cm⁻¹ from zero, the shares of the heat are 86, 5, 1, 1, 0 and 5%, with 2% above 600. By branch, counted from the lowest at each wavevector, the first 6 carry 25, 26, 22, 3, 2 and 1%, and the other 54 together 21%.", "These are the 8 modes with the largest shares of the heat on this mesh of 315 wavevectors, each with its number of equivalent wavevectors, its frequency, speed and lifetime, and their joint share: branch 3 at q = (0, 1/7, 0), ×2, 19 cm⁻¹, 3.0 km/s, 5.6 ps, 3.3%; branch 3 at q = (1/9, 0, 0), ×2, 21 cm⁻¹, 3.4 km/s, 5.1 ps, 3.3%; branch 2 at q = (0, 1/7, 1/5), ×4, 19 cm⁻¹, 2.0 km/s, 6.2 ps, 3.0%; branch 3 at q = (1/9, 1/7, 0), ×4, 24 cm⁻¹, 2.7 km/s, 3.6 ps, 3.0%; branch 2 at q = (1/9, 0, −1/5), ×2, 18 cm⁻¹, 3.2 km/s, 4.6 ps, 3.0%; branch 1 at q = (0, 0, 1/5), ×2, 6 cm⁻¹, 2.2 km/s, 6.8 ps, 2.7%; branch 2 at q = (1/9, 1/7, 0), ×4, 18 cm⁻¹, 2.0 km/s, 5.2 ps, 2.3%; branch 1 at q = (1/9, 0, 0), ×2, 7 cm⁻¹, 1.6 km/s, 14 ps, 2.1%. The modes nearest Γ also stand for the longer waves that the mesh misses, so their shares, and those of the lowest frequencies, depend on the mesh. The four-phonon rates are sampled at random, so the lifetime and share of a mode that is scattered mostly that way can be far off.", "It would be 22% higher without four-phonon scattering, the same with one isotope of each element, and the same by relaxation times, which treat every collision as resisting the flow. Tunnelling between modes gives 68% of it, or 0.31 W/(m K), which is left out of the shares of the heat above. Our own correction for the longest sound waves, which phono3py's mesh samples poorly, gives 5% of the conductivity. In grains of 100 nm, whose walls scatter every phonon, it is 0.45 W/(m K), or 98% as much. That includes 0.31 W/(m K) of tunnelling, which was calculated again with the walls' scattering added to the modes' widths. Of the heat in those grains, tunnelling aside, half is carried below 28 cm⁻¹ and nine tenths below 168, and the lowest three branches carry 71%. With tunnelling, the conductivity within such a grain is 0.47 W/(m K) along a, 0.33 along b and 0.56 along c. Tunnelling isn't calculated again for the mean values without four-phonon scattering and with one isotope of each element, but is held at 0.31 W/(m K).", "By the fitted force constants, the lowest optical mode at Γ is 37 cm⁻¹, moving the atoms mostly along a, with 60% of its kinetic energy on S (22% on S2 and 16% on S5), 21% on Na and 19% on P (14% on P1); and the lowest mode of the waves that double the cell, at q = (0, 0, 1/2), is 16 cm⁻¹, moving the atoms mostly along a, with 64% of its kinetic energy on S (21% on S5 and 13% on S3), 22% on P (12% on P2 and 10% on P1) and 14% on Na. Under 40 cm⁻¹ the fit can be off by tens of cm⁻¹, and can hide a weak instability. A mode can be low because its atoms are heavy, so these shares needn't show which atom is held most loosely.", "At 600 K its phonons are strongly damped. Heat then also shifts their frequencies, which is left out, and can change the value by a third or more.", "In its harmonic spectrum, by frozen waves, a mode at Γ or on the zone's boundary is too soft, beside the calculation's noise, to be sure of its frequency or that it's real."]}, "run_times": {"this_property": ["Drawing of randomly displaced supercells: 2 s on 4 vCPUs (AMD EPYC).", "r²SCAN single point, 74 runs: from 6 s (60 atoms, 4 k-points) to 29 s (100 atoms, 6 k-points) on 16 vCPUs (AMD EPYC), summing to 19 min.", "r²SCAN DFPT permittivity and Born charges with their ground state (20 atoms, 36 k-points, further k-points of its own for the field's response): 29 s on 16 vCPUs (AMD EPYC).", "phono3py and FourPhonon, phonon Boltzmann transport with three-phonon scattering and randomly sampled four-phonon processes, after a fit of force constants to given forces (20 atoms, 315 three-phonon q-points): 4.8 min on 16 vCPUs (AMD EPYC).", "Together these used 6.4 vCPU-hours."]}}